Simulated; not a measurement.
{"formula": "Sr3Cu2Cd2As4", "space_group": "P-3m1", "property": "relaxed structure and formation energy", "method": {"name": "r²SCAN", "program": "dft", "known_error": "On compounds other than oxides and halides in our tests, it missed measured formation enthalpies by 0.06 eV per atom and volumes by 1.6% on average. Its competing phases and elements may have used any of our builds. Put on one zero, their energies agreed within 0.13 meV per atom in nine of ten, but about one magnetic run in fifty ended in another state."}, "notes": ["A learned potential took the relaxation's first steps, and DFT finished it. No distortion of lower symmetry was looked for, except any that an order of spins or orbitals brings, so the crystal may be unstable against one.", "The hull is built from a list of measured and predicted phases of these elements, in the same method. Most of those were relaxed by a learned potential and then loosely by DFT, which in a few left the potential's cell as it was.", "In our tests the cohesive energies of 22 transition metals missed by 0.4 eV per atom on average, and a compound carries its elements' errors in proportion.", "A label such as Sr1 counts that element's sites, in the structure's order.", "Our list of phases has no other structure of this formula, so none was compared."], "caution": "Some of these results are doubtful; see the notes after them.", "structure": {"cell": {"a": 4.347, "c": 16.021}, "sites": [["Sr", "1a", 0, 0, 0], ["Sr", "2c", 0, 0, 0.2631], ["Cu", "2d", "1/3", "2/3", 0.1326], ["Cd", "2d", "1/3", "2/3", 0.5609], ["As", "2d", "1/3", "2/3", 0.3819], ["As", "2d", "1/3", "2/3", 0.8684]], "relaxed_in": "r²SCAN", "before_relaxation": {"source": "a calculated one, made by putting other elements into a structure from the Materials Project or the Crystallography Open Database and relaxing it with the learned potential PET-OMat", "space_group": "P-3m1", "cell": {"a": 4.384, "c": 16.098}, "sites": [["Sr", "1a", 0, 0, 0], ["Sr", "2c", 0, 0, 0.2636], ["Cu", "2d", "1/3", "2/3", 0.1332], ["Cd", "2d", "1/3", "2/3", 0.561], ["As", "2d", "1/3", "2/3", 0.3805], ["As", "2d", "1/3", "2/3", 0.8682]]}}, "values": {"formation_energy_eV_per_atom": -0.86, "energy_above_hull_meV_per_atom": 13, "cohesive_energy_eV_per_atom": 3.3, "band_gap_eV": 0.5, "gap_is_direct": true, "least_direct_gap_eV": 0.5, "density_g_per_cm3": 5.79, "volume_Å3_per_atom": 23.83, "magnetic_order": "none", "dimensions_of_bonding": 3, "is_polar": false, "nearest_neighbours_Å": {"Cu–As": 2.51, "Cd–As": 2.67, "Sr–As": 3.15}, "neighbours": {"Sr1": "6 As at 3.28 Å and 6 Cu at 3.29 Å [SrAs₆ octahedron, angles 83 to 97°]", "Sr2": "6 As (3 at 3.15 and 3 at 3.28 Å) and 3 Cu at 3.27 Å [SrAs₆ octahedron, angles 83 to 95°]", "Cu": "3 As at 2.51 Å [CuAs₃ trigonal plane]", "Cd": "4 As (3 at 2.67 and 1 at 2.87 Å) and 3 Cd at 3.18 Å [CdAs₄ tetrahedron]", "As1": "4 Cd (3 at 2.67 and 1 at 2.87 Å) and 3 Sr at 3.15 Å", "As2": "3 Cu at 2.51 Å and 6 Sr at 3.28 Å"}, "shortest_distances_of_other_pairs_Å": {"Sr–Cd": 3.78}, "lowest_mixture_of_other_formulas": [{"formula": "SrCuAs", "space_group": "P6_3/mmc", "share_of_atoms": 0.545, "formation_energy_eV_per_atom": -0.944, "structure_is_from": "the Materials Project"}, {"formula": "SrCd2As2", "space_group": "P-3m1", "share_of_atoms": 0.455, "formation_energy_eV_per_atom": -0.787, "structure_is_from": "the Materials Project"}], "energy_above_that_mixture_meV_per_atom": 13}, "notes_on_the_results": {"notes": ["With a gap as narrow as this crystal's, r²SCAN can put the wrong valley lowest, as it does in Ge.", "Through its 6 As, Sr1 shares faces with 2 Sr, edges with 6 Sr and 6 Cu, and corners with 12 Sr (Sr–As–Sr 135°) and 6 Cu. Through its 6 As, Sr2 shares a face with 1 Sr, edges with 6 Sr, 3 Cu and 3 Cd, and corners with 6 Sr (Sr–As–Sr 135°), 3 Cu and 6 Cd. Through its 3 As, Cu shares edges with 6 Sr, and corners with 6 Sr and 6 Cu (Cu–As–Cu 120°). Through its 4 As, Cd shares edges with 3 Sr and 3 Cd, and corners with 6 Sr and 6 Cd (Cd–As–Cd 109°).", "The formation energy is relative to fcc Sr (ferromagnetic in r²SCAN, unlike the real metal; the moments lower that metal by about 8 meV per Sr atom), fcc Cu, hcp Cd and black As (not its usual form).", "No moments survive from a start with parallel spins.", "The band gap is direct, at Γ.", "At its size, the gap in r²SCAN is typically 20 to 40% too narrow, by our tests, and can be under half the real one."]}, "run_times": {"relaxation_and_ground_state": ["The learned potential PET-MAD, first guess at the structure, which DFT may not use (11 atoms): 9 s on 4 vCPUs (AMD EPYC).", "r²SCAN single point, 3 runs (11 atoms): from 14 s (225 k-points) to 28 s (288 k-points) on 4 vCPUs (Intel Xeon), summing to 64 s.", "r²SCAN relaxation (11 atoms, 98 k-points, 5 steps): 29 s on 4 vCPUs (Intel Xeon).", "r²SCAN single point with band energies (11 atoms, 98 k-points, bands at 69 k-points): 13 s on 16 vCPUs (Intel Xeon).", "r²SCAN single point with band energies (11 atoms, 98 k-points, bands at 4 k-points): 18 s on 4 vCPUs (Intel Xeon).", "Together these used 11 vCPU-minutes."]}}